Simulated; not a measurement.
{"formula": "TiNbMoZn", "space_group": "P4mm", "property": "plasma frequency and Fermi velocity", "method": {"name": "r²SCAN", "program": "The DFT code and BoltzTraP2 26.3.1", "known_error": "In our tests on 28 metals, its plasma frequencies missed the measured ones by 13% in the median and were mostly too high, most of all in the magnets Fe and FeSn, at 1.7 and 2.6 times the measured."}, "notes": ["BoltzTraP2 interpolated the bands from 720 irreducible k-points. The sums over the Fermi surface are at 300 K, without spin–orbit coupling. The plasma frequency is Drude's, unscreened. All electrons are taken to have one mean free path λ, which isn't calculated. Correlations that make electrons heavier are left out."], "structure": {"cell": {"a": 3.26, "c": 6.026}, "sites": [["Ti", "1a", 0, 0, 0], ["Nb", "1a", 0, 0, 0.4875], ["Mo", "1b", 0.5, 0.5, 0.2459], ["Zn", "1b", 0.5, 0.5, 0.7536]], "relaxed_in": "r²SCAN", "starting_structure": "a calculated one from the Alexandria database"}, "values": {"plasma_frequency_eV": 4.14, "rms_fermi_velocity_1e5_m_per_s": 3.52, "resistivity_times_mean_free_path_1e-16_ohm_m2": 11.2, "lowest_plasma_frequency_eV": 3.95, "highest_plasma_frequency_eV": 4.23, "resistivity_times_mean_free_path_along_best_axis_1e-16_ohm_m2": 10.7, "resistivity_times_mean_free_path_along_worst_axis_1e-16_ohm_m2": 12.5}, "ground_state": {"method": "r²SCAN", "program": "dft", "energy_above_hull_meV_per_atom": 37, "magnetic_order": "none"}, "notes_on_the_results": {"notes": ["The plasma frequency is 4.23 eV in the ab plane and 3.95 along c, with a root mean square of 4.14. On their own k-mesh, these sums have 0.85 states per eV and atom at the Fermi level.", "The resistivity times λ is 10.7 × 10⁻¹⁶ Ω m² in the ab plane and 12.5 along c, with a harmonic mean of 11.2."]}, "run_times": {"this_property": ["r²SCAN single point with band energies, 5 runs (4 atoms, 720 k-points): from 10 s (bands at 126 k-points) to 21 s (bands at 720 k-points) on 4 vCPUs (AMD EPYC), summing to 78 s.", "BoltzTraP2, band interpolation and Boltzmann transport, 3 runs (4 atoms, 6 bands): from 4 s (126 irreducible k-points) to 6 s (720 irreducible k-points) on 4 vCPUs (AMD EPYC), summing to 15 s.", "Together these used 6.2 vCPU-minutes."]}}